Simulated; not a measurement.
{"formula": "Sc3InO", "space_group": "Cmcm", "property": "Bader charges", "method": {"name": "r²SCAN, with Bader's analysis of the density", "program": "our DFT code", "known_error": "In our tests on over 100 crystals, our DFT code's and VASP's mean charges of an element differed by 0.01 e in the median, and by about 0.3 e at most, in perchlorates, where our DFT code's match a calculation with all the electrons."}, "notes": ["Sites are numbered by element in the order of the structure's list, and are given only where an element's atoms differ by 0.05 e or more.", "A Bader charge is not an oxidation state: in a salt it's usually smaller, and in an alloy it also counts how the atoms share the space.", "Our own script averages the atoms' charges, and gives any maximum of the density on a bond between two like atoms of a non-metal or metalloid to those atoms.", "Electrons between the atoms, as in an electride, count as an atom's unless the density has a maximum there."], "values": {"mean_charges_e": {"Sc": 1.22, "In": -2.08, "O": -1.58}, "charges_of_unlike_sites_e": {"Sc1": 0.89, "Sc2": 1.38}, "mean_basin_volumes_Å3": {"Sc": 13.8, "In": 35.9, "O": 12.9}}, "structure": {"cell": {"a": 3.369, "b": 11.809, "c": 9.069}, "sites": [["Sc", "4c", 0, 0.0333, 0.25], ["Sc", "8f", 0, 0.3782, 0.0368], ["In", "4c", 0, 0.7474, 0.25], ["O", "4a", 0, 0, 0]], "relaxed_in": "r²SCAN", "starting_structure": "a calculated one from the Alexandria database"}, "ground_state": {"method": "r²SCAN", "program": "our DFT code", "energy_above_hull_meV_per_atom": 48, "magnetic_order": "none"}, "notes_on_the_results": {"notes": ["The remaining notes are on the crystal's structure and ground state.", "The crystal lies 48 meV per atom above another structure of this formula, one from OQMD in space group Pm-3m."]}, "run_times": {"this_property": ["Our DFT code, r²SCAN single point with Bader charges (10 atoms, 576 k-points): 28 s on 4 vCPUs (AMD EPYC)."]}}